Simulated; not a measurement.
{"formula": "AuSbF6", "space_group": "Fm-3m", "property": "Seebeck coefficient against doping and temperature", "of": {"carriers": "holes"}, "method": {"name": "Boltzmann equation at a constant relaxation time, on r²SCAN's bands with spin–orbit coupling", "program": "The DFT code and BoltzTraP2 26.3.1", "known_error": "In our tests on 18 doped crystals with gaps under 1 eV in r²SCAN, it missed 76 measured coefficients by 24 μV/K in the median, and nine in ten by under 100."}, "notes": ["BoltzTraP2 interpolated the bands from 50 k-points that symmetry leaves distinct, and misses further points near the edges by about 1 meV.", "The undoped values hang on the gap, and the coefficient above all on the assumption that electrons and holes have the same relaxation time. At 300 K they hold only for a perfect crystal, since a real one's defects can outnumber so few carriers. At 300 K the coefficient can be tens of μV/K off, since the sums count no state over 18 kT from the Fermi level.", "Each mass is that of one parabolic band with as many holes and the same conductivity or Seebeck coefficient. Those are of the holes alone, and count the undoped crystal's own among them.", "While one sign of carrier conducts, the coefficient depends on how the relaxation time changes with energy, and not on its length. The second set of values has scattering in proportion to the density of states, which in doped crystals missed measurements by more, nearly always falling short, and sometimes had the wrong sign.", "Doping only moves the Fermi level in the static crystal's bands, which is crude at 10²¹ per cm³. Phonon drag and polarons are left out, and whether the crystal can be so doped or so heated isn't calculated.", "The remaining notes are on the crystal's structure and ground state.", "With spin–orbit coupling a gap in r²SCAN is usually too narrow, so it needn't be nearer the real one than the gap without."], "caution": "Some of these results are doubtful; see the notes after them.", "values": {"net_doping_per_cm3": [1e+18, 1e+19, 1e+20, 1e+21], "seebeck_coefficient_microvolt_per_K": {"300 K": [786, 594, 395, 195], "600 K": [-271, 44, 420, 234], "900 K": [-214, -203, 86, 249]}, "seebeck_coefficient_with_scattering_by_density_of_states_microvolt_per_K": {"300 K": [303, 576, 384, 186], "600 K": [-350, -423, -143, 231], "900 K": [-233, -246, -328, -17]}, "conductivity_over_relaxation_time_1e18_per_ohm_m_s": {"300 K": [0.007, 0.07, 0.69, 6.7], "600 K": [0.2, 0.13, 0.53, 5.0], "900 K": [1.4, 1.2, 0.79, 4.1]}, "undoped_seebeck_coefficient_microvolt_per_K": {"300 K": -534, "600 K": -288, "900 K": -215}, "undoped_seebeck_coefficient_with_scattering_by_density_of_states_microvolt_per_K": {"300 K": -697, "600 K": -339, "900 K": -231}, "undoped_conductivity_over_relaxation_time_1e18_per_ohm_m_s": {"300 K": 0.0012, "600 K": 0.22, "900 K": 1.4}, "undoped_carriers_of_each_sign_per_cm3": {"300 K": 1.9e+16, "600 K": 3.6e+18, "900 K": 2.4e+19}, "fermi_level_below_the_valence_band_top_eV": {"300 K": [-0.19, -0.13, -0.07, 0.0], "600 K": [-0.34, -0.29, -0.18, -0.05], "900 K": [-0.41, -0.4, -0.3, -0.12]}, "conductivity_mass_in_electron_masses": {"300 K": [4.1, 4.1, 4.1, 4.2], "600 K": [5.3, 5.3, 5.4, 5.6], "900 K": [6.7, 6.7, 6.7, 7.0]}, "seebeck_mass_in_electron_masses": {"300 K": [10, 10, 10, 9.2], "600 K": [6.9, 6.9, 6.8, 6.4], "900 K": [5.4, 5.4, 5.4, 5.1]}, "highest_power_factor_over_relaxation_time_1e10_W_per_m_K2_s": {"300 K": 26, "600 K": 28, "900 K": 25}, "doping_at_that_power_factor_per_cm3": {"300 K": 1e+21, "600 K": 1e+21, "900 K": 1e+21}, "seebeck_coefficient_at_that_power_factor_microvolt_per_K": {"300 K": 195, "600 K": 234, "900 K": 249}, "gap_of_these_bands_eV": 0.45}, "structure": {"cell": {"a": 8.735}, "sites": [["Au", "4a", 0, 0, 0], ["Sb", "4b", 0.5, 0.5, 0.5], ["F", "24e", 0.2821, 0, 0]], "relaxed_in": "r²SCAN", "starting_structure": "a calculated one from the Alexandria database"}, "ground_state": {"method": "r²SCAN", "program": "dft", "energy_above_hull_meV_per_atom": 83, "magnetic_order": "none"}, "notes_on_the_results": {"notes": ["The undoped crystal's own electrons and holes change the coefficient by 10 μV/K or more up to 10²⁰ per cm³ at 600 K and up to 10²⁰ at 900 K, and the second set's often at heavier doping and lower temperature too. Those values, of which some even have their sign reversed, hang on the gap, and on giving electrons and holes the same relaxation time. r²SCAN usually makes a gap too narrow. HSE06 gives these bands a gap of 1.70 eV.", "The bands have a gap of 0.45 eV, against a gap of 0.79 eV without spin–orbit coupling.", "Within 0.3 eV of their top, the valence bands have maxima at X (one valley) and at Γ (one valley, 0.01 eV lower). Valleys with a barrier of under 15 meV between them count as one.", "The highest power factor is sought among the dopings of 10¹⁷ to 10²¹ per cm³ that give the coefficient the carriers' own sign, and leave the Fermi level within 0.5 eV of the gap. At 300, 600 and 900 K it is still rising at one of those limits.", "The remaining notes are on the crystal's structure and ground state.", "In our tests on compounds of Rh, Ir, Pd, Pt or Au with oxygen or a halogen, so narrow a gap in r²SCAN was typically 45 to 65% narrower than HSE06's, which may itself be too wide."]}, "run_times": {"this_property": ["r²SCAN+SOC single point with band energies, 2 runs (8 atoms, 5×5×5 k-mesh): 13 s (bands at 10 k-points) and 15 s (bands at 16 k-points) on 4 vCPUs (Intel Xeon).", "r²SCAN+SOC single point with band energies (8 atoms, 5×5×5 k-mesh, bands at 56 k-points): 7 s on 16 vCPUs (AMD EPYC).", "BoltzTraP2, band interpolation and Boltzmann transport (8 atoms, 4 bands, 50 irreducible k-points): 4 s on 4 vCPUs (AMD EPYC).", "BoltzTraP2, band interpolation and search for valleys (8 atoms, 4 bands, 50 irreducible k-points): 2 s on 4 vCPUs (AMD EPYC).", "Together these used 4.1 vCPU-minutes."]}}